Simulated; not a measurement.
{"material": "amorphous SiO₂/largely crystalline HfO₂ with an oxide layer of 75% Y and 25% Mo", "family": "dipole layers between amorphous silica and largely crystalline hafnia", "design": {"dopant": "Y", "codopant": "Mo", "share": 25}, "added_cations_1e14_per_cm2": {"Mo": 1.81, "Y": 5.44}, "method": "Learned potentials made this structure. NEP89 quenched the two films, and PET-MAD relaxed them, and then, with every mass set to 25 u, melted the middle of the stack at 5000 K, held it at 3200 K for 4.5 ps, cooled it to 1400 K in 9 ps and then to 100 K, and relaxed it. r²SCAN at 500 eV (PAW, Γ point, dipole correction) then relaxed it for up to 12 steps, towards 0.12 eV/Å. Atoms tagged 0 stayed where the potentials put them, and those tagged 2 moved as one body. The undoped stacks' and crystalline oxides' values were calculated beforehand in the DFT code, with the same PAW files. A threshold shift is the vacuum step of a blank, which is the same stack with a layer of HfO₂, less this stack's.", "check_against_measurements": "This method missed its check: for six elements, differences between mean shifts were 0.32 V off, where 0.25 was allowed and predicting no change gives 0.44. That supports a large change's direction, and not its size. The other quantities are unchecked. No measured shift was compared for Mo. Measured with Y alone, in other stacks: −0.14 V for 0.1 nm of its oxide, and −0.22 V for 0.7 nm (Zheng et al., IEEE Transactions on Electron Devices, 2022).", "limits": "There is no silicon channel, gate metal or fixed charge, and the layer was put at the interface by hand. The potentials have no explicit long-range electrostatics. PET-MAD's energies favour large dipoles more than r²SCAN's do, so it probably exaggerates differences between layers. The slab's free faces can set its gap. The melt's height is fixed by an assumed volume for each oxide, which the added thickness mostly repeats.", "note": "This is one small glass. Its step scatters from glass to glass by 0.6 to 1.2 V, depending on the layer, so only the mean of many is a prediction. A state's shares are as the DFT code divides it among the atoms, and another division would give other shares.", "zero_of_the_shifts": "The blank only adds HfO₂ to HfO₂, which should shift nothing, yet its vacuum step lies 0.26 ± 0.05 V from that of the stack with no layer, for an unknown cause. So the zero of these shifts is unsure by about that much, and those from the blank were mostly more negative than the measured ones.", "threshold_shift_of_all_cells_V": {"mean": -0.419, "standard_error": 0.08, "cells": 128, "mean_from_the_stack_with_no_layer": -0.154}, "r2SCAN": {"vacuum_step_hafnia_less_silica_eV": 0.218, "slab_gap_eV": 1.686, "highest_filled_state_shares": {"O": 0.95, "Si": 0.0, "Hf": 0.04, "Y": 0.0, "Mo": 0.0}, "lowest_empty_state_shares": {"O": 0.35, "Si": 0.01, "Hf": 0.02, "Y": 0.01, "Mo": 0.61}, "threshold_shift_V": -1.6, "largest_force_left_eV_per_angstrom": 0.099, "dopants": {"Mo": {"effective_coordination_number": 4.61, "oxygen_bond_angstrom": 1.847, "share_of_its_oxygens_on_Si": 0.09, "share_of_its_oxygens_on_Hf": 0.73}, "Y": {"effective_coordination_number": 5.33, "oxygen_bond_angstrom": 2.236, "share_of_its_oxygens_on_Si": 0.21, "share_of_its_oxygens_on_Hf": 0.75}}, "Si_O_Si_bridges": 45, "oxygens_on_one_Si": 6, "O_O_bonds": 0}, "structure_from_the_learned_potentials": {"cell_angstrom": [10.5, 10.5, 30.0], "elements": "O O O O O O O O Si O Si O O O Si O Si O O Si O Si O O Si Si Si O O O Si O O O Si O Si O O O Si O O O O O O O O Si Si Si Si O Si O O O O Si O O Si O Si O Si O O O Si Si Hf O O Hf Hf O O O O Hf O O O O O Hf O Hf O O O O Hf O O Hf O Hf O Hf O O O O O O Hf O O O O Hf Hf Hf O Hf O O Hf O O O Hf O Hf O O O Hf Hf O O Hf O Hf O O O Hf O Hf O O O Y O Mo O O O Y Y O Mo O O O O O Y O Y O Y O", "tags": "00101010110110110010100000011110010101010110100010100010111100111010101121212222121221211112112121121212221122221211212211212212212211211112121111111111111111111111111", "positions_angstrom": [[5.346, 7.885, 5.7], [6.791, 5.822, 6.101], [6.575, 8.847, 9.791], [0.037, 2.566, 6.916], [3.095, 6.347, 16.444], [3.437, 4.273, 8.335], [8.692, 5.162, 12.372], [1.665, 0.792, 5.948], [3.772, 8.637, 11.617], [4.971, 1.718, 12.576], [1.586, 2.216, 6.71], [7.278, 5.092, 10.118], [0.464, 9.156, 10.606], [2.336, 8.826, 7.447], [7.278, 10.364, 9.653], [1.791, 3.473, 10.164], [7.77, 0.373, 6.549], [4.191, 5.452, 6.077], [6.798, 3.378, 11.952], [1.474, 7.513, 7.923], [7.543, 1.173, 13.157], [8.383, 5.905, 6.37], [7.542, 0.557, 8.145], [5.347, 9.317, 7.897], [9.937, 8.491, 6.16], [5.214, 8.133, 9.011], [2.143, 9.734, 6.086], [10.291, 1.94, 14.899], [4.828, 8.131, 12.662], [4.068, 8.133, 10.108], [10.125, 10.448, 11.099], [5.153, 6.782, 8.096], [8.458, 3.424, 8.236], [2.32, 1.9, 12.252], [2.932, 2.97, 9.15], [3.555, 10.264, 11.647], [5.375, 6.476, 6.499], [6.777, 8.135, 14.314], [8.534, 5.994, 7.996], [2.312, 8.049, 11.992], [9.028, 3.075, 6.738], [0.653, 7.881, 17.149], [9.854, 4.8, 10.015], [8.937, 9.77, 6.25], [0.285, 6.56, 11.692], [9.098, 7.178, 5.624], [3.725, 9.862, 5.645], [1.899, 6.135, 7.143], [8.718, 10.253, 10.378], [8.52, 4.809, 9.106], [5.793, 7.148, 13.549], [2.922, 4.879, 6.904], [5.168, 9.394, 6.268], [10.449, 7.977, 7.615], [4.737, 6.055, 16.219], [0.84, 8.941, 5.381], [6.279, 6.027, 12.438], [0.23, 1.432, 10.729], [0.378, 3.798, 12.214], [1.112, 2.638, 11.364], [6.382, 10.398, 5.835], [2.355, 1.893, 8.097], [1.118, 7.715, 10.931], [3.933, 2.101, 10.13], [6.543, 1.787, 12.059], [8.192, 1.866, 6.041], [3.75, 1.384, 11.579], [2.261, 3.598, 6.113], [1.614, 7.165, 9.494], [8.988, 4.465, 5.886], [10.096, 5.102, 11.596], [7.212, 4.926, 11.748], [3.91, 2.35, 24.193], [6.83, 9.188, 18.761], [2.622, 4.103, 24.563], [9.072, 0.576, 14.284], [1.245, 4.102, 23.094], [0.123, 9.352, 22.797], [7.903, 5.845, 22.603], [7.897, 9.347, 22.602], [4.142, 2.405, 18.51], [3.907, 9.35, 24.194], [1.532, 2.276, 18.751], [5.376, 5.851, 22.796], [5.061, 7.6, 24.614], [6.775, 4.133, 20.966], [2.649, 9.35, 22.611], [2.934, 5.824, 20.467], [9.557, 9.293, 18.711], [0.103, 4.056, 19.34], [4.202, 9.173, 18.782], [7.867, 7.599, 24.555], [6.77, 0.54, 20.921], [2.366, 3.848, 16.137], [1.244, 7.603, 23.095], [6.726, 7.655, 20.965], [2.616, 0.6, 24.565], [3.002, 9.383, 20.527], [1.478, 7.43, 20.899], [3.913, 5.85, 24.191], [9.22, 4.076, 20.778], [6.496, 4.101, 23.088], [1.559, 5.797, 18.665], [10.308, 7.603, 24.619], [5.063, 4.1, 24.616], [2.619, 7.603, 24.567], [9.59, 2.298, 19.036], [3.967, 4.051, 20.639], [9.156, 9.35, 24.186], [2.653, 5.854, 22.61], [0.125, 2.352, 22.797], [5.372, 9.352, 22.798], [3.994, 0.648, 20.555], [9.158, 2.351, 24.187], [5.497, 7.549, 19.28], [0.235, 0.576, 19.331], [5.059, 0.601, 24.618], [2.918, 2.354, 20.34], [7.866, 0.603, 24.551], [10.306, 0.601, 24.615], [0.906, 2.2, 16.549], [5.148, 4.556, 16.667], [7.869, 4.103, 24.564], [9.256, 0.466, 20.681], [6.489, 0.602, 23.086], [7.899, 2.359, 22.603], [8.029, 9.346, 20.448], [0.128, 5.853, 22.802], [10.31, 4.099, 24.617], [1.501, 0.669, 20.932], [1.242, 0.602, 23.093], [9.157, 5.849, 24.189], [1.474, 4.108, 20.848], [6.866, 2.387, 18.92], [6.492, 7.602, 23.085], [4.036, 7.62, 20.812], [0.221, 7.549, 19.335], [4.207, 6.005, 18.938], [5.287, 7.419, 16.977], [2.651, 2.348, 22.611], [8.117, 5.848, 20.512], [5.373, 2.352, 22.798], [8.071, 2.32, 20.479], [9.614, 5.854, 19.06], [0.622, 5.919, 15.31], [6.52, 0.965, 10.632], [5.546, 0.622, 18.946], [8.353, 10.419, 16.013], [1.462, 5.343, 16.639], [5.41, 0.558, 16.654], [0.139, 4.06, 17.201], [10.208, 10.428, 12.715], [4.32, 2.399, 16.362], [6.502, 9.177, 16.221], [8.514, 7.974, 16.613], [9.798, 9.114, 16.696], [2.476, 1.378, 15.624], [0.011, 9.508, 15.027], [3.083, 9.164, 15.153], [4.964, 6.234, 14.62], [0.281, 0.395, 17.222], [2.9, 8.547, 17.103], [1.608, 9.304, 19.074], [5.552, 4.182, 19.057], [9.252, 7.697, 20.714], [1.896, 10.401, 14.108], [6.852, 6.007, 18.986]]}, "structure_after_r2SCAN": {"cell_angstrom": [10.5, 10.5, 30.0], "elements": "O O O O O O O O Si O Si O O O Si O Si O O Si O Si O O Si Si Si O O O Si O O O Si O Si O O O Si O O O O O O O O Si Si Si Si O Si O O O O Si O O Si O Si O Si O O O Si Si Hf O O Hf Hf O O O O Hf O O O O O Hf O Hf O O O O Hf O O Hf O Hf O Hf O O O O O O Hf O O O O Hf Hf Hf O Hf O O Hf O O O Hf O Hf O O O Hf Hf O O Hf O Hf O O O Hf O Hf O O O Y O Mo O O O Y Y O Mo O O O O O Y O Y O Y O", "tags": "00101010110110110010100000011110010101010110100010100010111100111010101121212222121221211112112121121212221122221211212211212212212211211112121111111111111111111111111", "positions_angstrom": [[5.346, 7.885, 5.7], [6.791, 5.822, 6.101], [6.571, 8.801, 9.778], [0.037, 2.566, 6.916], [2.827, 5.928, 16.192], [3.437, 4.273, 8.335], [8.624, 5.16, 12.324], [1.665, 0.792, 5.948], [3.709, 8.631, 11.562], [4.918, 1.712, 12.561], [1.586, 2.216, 6.71], [7.242, 5.014, 10.069], [0.456, 9.199, 10.437], [2.336, 8.826, 7.447], [7.24, 10.336, 9.627], [1.754, 3.463, 10.123], [7.77, 0.373, 6.549], [4.191, 5.452, 6.077], [6.848, 3.259, 11.906], [1.474, 7.513, 7.923], [7.426, 0.96, 13.083], [8.383, 5.905, 6.37], [7.542, 0.557, 8.145], [5.347, 9.317, 7.897], [9.937, 8.491, 6.16], [5.214, 8.133, 9.011], [2.143, 9.734, 6.086], [10.027, 1.605, 14.83], [4.718, 8.002, 12.576], [4.013, 8.16, 10.045], [10.09, 10.446, 11.026], [5.153, 6.782, 8.096], [8.458, 3.424, 8.236], [2.261, 1.895, 12.2], [2.932, 2.97, 9.15], [3.546, 10.256, 11.611], [5.375, 6.476, 6.499], [6.629, 7.861, 14.227], [8.534, 5.994, 7.996], [2.209, 8.136, 11.951], [9.028, 3.075, 6.738], [0.391, 7.463, 16.914], [9.846, 4.831, 10.01], [8.937, 9.77, 6.25], [0.193, 6.628, 11.662], [9.098, 7.178, 5.624], [3.725, 9.862, 5.645], [1.899, 6.135, 7.143], [8.677, 10.239, 10.333], [8.52, 4.809, 9.106], [5.618, 6.936, 13.442], [2.922, 4.879, 6.904], [5.168, 9.394, 6.268], [10.449, 7.977, 7.615], [4.467, 5.688, 15.998], [0.84, 8.941, 5.381], [6.134, 5.876, 12.297], [0.142, 1.465, 10.732], [0.37, 3.849, 12.192], [1.067, 2.66, 11.344], [6.382, 10.398, 5.835], [2.355, 1.893, 8.097], [1.042, 7.753, 10.874], [3.922, 2.109, 10.13], [6.482, 1.693, 12.022], [8.192, 1.866, 6.041], [3.692, 1.381, 11.572], [2.261, 3.598, 6.113], [1.595, 7.14, 9.486], [8.988, 4.465, 5.886], [10.052, 5.137, 11.598], [7.166, 4.827, 11.692], [3.586, 1.915, 23.973], [6.534, 8.773, 18.546], [2.298, 3.668, 24.343], [8.892, 0.214, 14.212], [0.921, 3.667, 22.873], [-0.201, 8.917, 22.576], [7.579, 5.41, 22.382], [7.573, 8.912, 22.382], [3.837, 1.997, 18.282], [3.583, 8.915, 23.973], [1.234, 1.867, 18.564], [5.052, 5.416, 22.575], [4.737, 7.165, 24.394], [6.467, 3.707, 20.731], [2.325, 8.915, 22.39], [2.631, 5.406, 20.267], [9.263, 8.89, 18.476], [-0.204, 3.62, 19.128], [3.913, 8.781, 18.604], [7.543, 7.164, 24.334], [6.46, 0.114, 20.694], [2.149, 3.438, 15.974], [0.92, 7.168, 22.875], [6.417, 7.231, 20.747], [2.292, 0.165, 24.344], [2.703, 8.978, 20.333], [1.152, 6.968, 20.686], [3.589, 5.415, 23.971], [8.919, 3.637, 20.557], [6.172, 3.667, 22.868], [1.272, 5.406, 18.423], [9.984, 7.168, 24.398], [4.739, 3.666, 24.395], [2.295, 7.168, 24.346], [9.29, 1.861, 18.804], [3.671, 3.636, 20.427], [8.832, 8.915, 23.966], [2.329, 5.419, 22.389], [-0.199, 1.918, 22.577], [5.048, 8.918, 22.578], [3.689, 0.249, 20.367], [8.834, 1.916, 23.966], [5.19, 7.127, 19.086], [-0.056, 0.147, 19.118], [4.735, 0.167, 24.397], [2.62, 1.949, 20.157], [7.542, 0.168, 24.33], [9.982, 0.166, 24.394], [0.73, 1.79, 16.422], [4.896, 4.188, 16.416], [7.545, 3.669, 24.343], [8.954, 0.036, 20.456], [6.165, 0.167, 22.865], [7.575, 1.924, 22.382], [7.721, 8.927, 20.248], [-0.196, 5.418, 22.582], [9.986, 3.665, 24.396], [1.198, 0.234, 20.711], [0.918, 0.167, 22.873], [8.833, 5.414, 23.968], [1.169, 3.688, 20.626], [6.566, 1.975, 18.694], [6.168, 7.167, 22.864], [3.724, 7.201, 20.61], [-0.083, 7.11, 19.125], [3.89, 5.598, 18.717], [4.991, 7.035, 16.8], [2.327, 1.913, 22.391], [7.81, 5.411, 20.294], [5.049, 1.918, 22.577], [7.764, 1.893, 20.254], [9.315, 5.414, 18.846], [0.384, 5.475, 15.08], [6.43, 0.904, 10.578], [5.227, 0.225, 18.759], [8.142, 10.041, 15.927], [1.199, 4.908, 16.436], [5.171, 0.162, 16.473], [-0.122, 3.647, 16.985], [10.146, 10.271, 12.617], [4.117, 2.002, 16.141], [6.277, 8.807, 16.161], [8.269, 7.534, 16.414], [9.54, 8.683, 16.519], [2.274, 0.989, 15.427], [-0.271, 9.096, 14.818], [2.848, 8.718, 15.021], [4.74, 5.969, 14.414], [0.134, -0.053, 17.019], [2.631, 8.091, 16.957], [1.304, 8.842, 18.892], [5.248, 3.768, 18.835], [8.942, 7.277, 20.475], [1.683, 9.966, 13.998], [6.547, 5.59, 18.771]]}, "run_times": ["melt and quench of 2 cells with the learned potential PET-MAD, 64 runs (167 atoms): 3,238 to 5,527 s each on 4 vCPUs (AMD EPYC, Intel Xeon).", "r²SCAN relaxation, 128 runs (167 atoms): 131 to 953 s each on 16 vCPUs (AMD EPYC, Intel Xeon).", "HSE06 single point, 4 runs (167 atoms): 482 to 805 s each on 16 vCPUs (AMD EPYC, Intel Xeon)."]}